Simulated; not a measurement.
{"formula": "CoPd4Pt", "space_group": "C2/m", "property": "plasma frequency and Fermi velocity", "method": {"name": "r²SCAN", "program": "The DFT code and BoltzTraP2 26.3.1", "known_error": "In our tests on 28 metals, its plasma frequencies missed the measured ones by 13% in the median and were mostly too high, most of all in the magnets Fe and FeSn, at 1.7 and 2.6 times the measured."}, "notes": ["BoltzTraP2 interpolated the bands from 14274 irreducible k-points. The sums over the Fermi surface are at 300 K, without spin–orbit coupling. The plasma frequency is Drude's, unscreened. All electrons are taken to have one mean free path λ, which isn't calculated. Correlations that make electrons heavier are left out.", "These are the figures of the magnetic order that is given, and can change much with that order.", "The remaining notes are on the crystal's structure and ground state.", "r²SCAN puts the magnetic metals Cr, Fe and Co too low in energy beside many of their compounds, so one that has been made can seem unstable, most of all where that element is among its competing phases.", "r²SCAN can give a metal moments that are too large, or that the real one lacks, and can choose the wrong order."], "values": {"plasma_frequency_eV": 5.3, "rms_fermi_velocity_1e5_m_per_s": 4.31, "resistivity_times_mean_free_path_1e-16_ohm_m2": 9.31, "lowest_plasma_frequency_eV": 4.83, "highest_plasma_frequency_eV": 5.57, "resistivity_times_mean_free_path_along_best_axis_1e-16_ohm_m2": 8.77, "resistivity_times_mean_free_path_along_worst_axis_1e-16_ohm_m2": 10.1, "spin_polarisation_of_current_percent": 21}, "structure": {"cell": {"a": 4.745, "b": 8.248, "c": 4.726, "beta": 109.25}, "sites": [["Co", "2a", 0, 0, 0], ["Pd", "4g", 0, 0.3348, 0], ["Pd", "4h", 0, 0.1646, 0.5], ["Pt", "2d", 0, 0.5, 0.5]], "relaxed_in": "r²SCAN", "starting_structure": "a calculated one from the Alexandria database"}, "ground_state": {"method": "r²SCAN", "program": "dft", "energy_above_hull_meV_per_atom": 23, "magnetic_order": "ferromagnetic"}, "notes_on_the_results": {"notes": ["The plasma frequency is 5.57 eV along b, 5.48 at 8° from a and 4.83 at 8° from the normal to the ab plane, with a root mean square of 5.30.", "The resistivity times λ is 8.77 × 10⁻¹⁶ Ω m² at 7° from the normal to the bc plane, 9.19 along b and 10.1 at 7° from c, with a harmonic mean of 9.31.", "The mean plasma frequency is 4.13 eV for the majority spin and 3.33 eV for the minority spin, which add in squares. In these sums the two spins have 0.16 and 0.69 states per eV and atom, with root-mean-square velocities of 7.78 and 3.00 × 10⁵ m/s. With one relaxation time, the current's spin polarisation is 21%, in favour of the majority spin."]}, "run_times": {"this_property": ["r²SCAN single point with band energies, 43 runs (6 atoms, 972 k-points, spin-polarised): from 18 s (bands at 327 k-points) to 43 s (bands at 562 k-points) on 16 vCPUs (AMD EPYC), summing to 24 min.", "BoltzTraP2, band interpolation and Boltzmann transport, 3 runs (6 atoms, 14 bands): from 21 s (256 irreducible k-points) to 37 s (1,686 irreducible k-points) on 4 vCPUs (AMD EPYC), summing to 85 s.", "BoltzTraP2, band interpolation and Boltzmann transport, 2 runs (6 atoms, 14 bands): 93 s (4,906 irreducible k-points) and 13 min (14,274 irreducible k-points) on 32 vCPUs (AMD EPYC).", "Together these used 14 vCPU-hours."]}}